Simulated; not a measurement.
{"formula": "BaAg2TiS4", "space_group": "I222", "property": "Pockels effect", "method": {"name": "r²SCAN perturbation theory for χ⁽²⁾, the Raman tensors, the Born charges and the vibrations at Γ, in a clamped cell at 0 K and at low optical frequency", "program": "The DFT code, with our own scripts for combining those by Veithen, Gonze and Ghosez's formula", "known_error": "The error of these figures isn't known, since our tests against measurement counted no such run."}, "notes": ["The remaining notes are on the crystal's structure and ground state.", "r²SCAN puts Cu's and Ag's filled d levels too high, so such a compound's gap is typically 0.6 to 1.1 eV too narrow, and can close."], "caution": "Some of these results are doubtful; see the notes after them.", "structure": {"cell": {"a": 6.551, "b": 7.21, "c": 8.194}, "sites": [["Ag", "4i", 0, 0, 0.3199], ["Ba", "2b", 0.5, 0, 0], ["Ti", "2d", 0, 0.5, 0], ["S", "8k", 0.1892, 0.3102, 0.837]], "relaxed_in": "r²SCAN", "starting_structure": "a calculated one from the Alexandria database"}, "values": {"largest_r_pm_per_V": null, "largest_n3r_pm_per_V": null, "largest_n3r_over_the_permittivity_along_the_field_pm_per_V": null}, "ground_state": {"method": "r²SCAN", "program": "dft", "energy_above_hull_meV_per_atom": 2, "magnetic_order": "none"}, "notes_on_the_results": {"notes": ["This run failed a check, so its figures are only in these notes, as calculated, and aren't given as values. In r²SCAN the least direct gap is only 0.59 eV, under our limit of 0.7 eV, below which a response of third order depends strongly on the gap, and may not be converged.", "The electrons' response keeps r²SCAN's own gap, which is about 0.6 eV on its k-mesh, though a mesh can miss the band edges. The cell is clamped, as above its acoustic resonances, so the part that a piezoelectric strain adds is left out.", "r in pm/V, with its electrons' and its ions' parts in brackets, and x, y and z along a, b and c: r₅₂ = −15.2 (−8.15, −7.03), r₆₃ = −13.3 (−8.76, −4.54), r₄₁ = −12.6 (−8.39, −4.21), and symmetry gives the rest.", "The largest coefficient for any polarisation of the light and direction of the field is 16.0 pm/V, for light polarised at θ = 52° from z and φ = 38° from x, and a field at θ = 59° from z and φ = 57° from x. The clamped permittivity along that field is 16.0.", "Of that coefficient, taken as positive, the electrons give +9.54 pm/V and the ions +6.45. The ions' largest parts come from the vibrations at 51 cm⁻¹ (+2.03 pm/V, with its kinetic energy 79% on Ag and 13% on S), 108 cm⁻¹ (+1.23 pm/V, with 32% on S, 32% on Ag and 29% on Ti) and 56 cm⁻¹ (+1.02 pm/V, with 38% on Ba, 38% on Ag and 20% on S).", "The electrons' refractive index n at low frequency is 2.675 for light polarised along a, 2.637 along b and 2.733 along c. A field E changes the refractive index n by −n³rE/2.", "The product n³r reaches 311 pm/V, for about the same light and field as r.", "The ratio of n³r to the clamped permittivity along the field reaches 21.0 pm/V, for light polarised at θ = 50° from z and φ = 52° from x, and a field at θ = 64° from z and φ = 25° from x. There n is 2.684, the clamped permittivity is 13.6, and r is 14.8 pm/V, of which the electrons give +9.36 pm/V and the ions +5.41. The ions' largest parts come from the vibrations at 56 cm⁻¹ (+2.30 pm/V, with its kinetic energy 38% on Ba, 38% on Ag and 20% on S) and 40 cm⁻¹ (+1.02 pm/V, with 74% on Ag and 20% on Ba)."]}, "run_times": {"this_property": ["r²SCAN DFPT Raman tensors and χ⁽²⁾ with their ground state (8 atoms, 4×4×4 k-mesh, 7×7×7 k-mesh for the density and further k-points of its own for the field's response): 3.0 min on 16 vCPUs (AMD EPYC).", "r²SCAN DFPT Γ-point phonons, permittivity and Born charges with their ground state (8 atoms, 6×6×6 k-mesh, further k-points of its own for the field's response): 95 s on 16 vCPUs (AMD EPYC).", "Together these used 73 vCPU-minutes."]}}